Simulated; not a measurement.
{"material": "Dy on CdS(10-10)", "family": "semiconductors under one contact", "design": {"semiconductor": "CdS", "face": "(10-10)", "contact": "Dy"}, "name": "Dy on CdS(10-10)", "semiconductor": "CdS", "semiconductor_face": "(10-10)", "contact": "Dy", "contact_structure": "hcp", "contact_space_group": "P6_3/mmc", "spin": "none, so any magnetic order is left out", "terminating_element": null, "segregated_element": null, "method": "Periodic cells of alternating semiconductor and contact, each with two interfaces and its own orientation of the contact, which takes the strain. The learned potential PET-MAD chose each cell's endings and arrangement. Our DFT code then relaxed all but the semiconductor's middle in r²SCAN (PAW, 480 eV). A barrier joins r²SCAN's Fermi level to the bulk's HSE06 band edges through the electrostatic potential in that middle, with spin–orbit coupling in the valence edge. It and the interface energy are means of the cell's two interfaces. The interface energy is against the bulk semiconductor and the strained contact, whose strain energy is the learned potential's, at the chemical potentials given, which are in the middle of any range that is left free, and against the pure element for any added atoms. That with no reservoir has each cell at the potentials that favour it least, of those that the two crystals allow. A relaxation has settled once its forces are under 0.12 eV/Å and the next step promises under 0.03 eV, or once they are under 0.35 eV/Å and two steps have gained under 0.03 eV.", "check_against_measurements": {"summary": "The calculated electron barriers were compared with 84 published values, for cleanly laid metals and a few silicides on 16 semiconductors, and their difference between two semiconductors under one contact was 0.42 eV off (root mean square), or 0.38 eV without two partly finished cases. Diamond, SiC, GaN and ZnO were then set aside, as their barriers had been 0.6 to 1.2 eV off in separate checks of changing the contact, and on the other eleven it was 0.30 eV off, against 0.58 eV for predicting none, with barriers that were 0.16 eV too low on average, and nearly 0.4 eV on ZnS, ZnTe and CdTe. The difference between two contacts on one III–V crystal was worse than predicting none, and so was that between two nitrides or other such compounds on Si or Ge. On Ge, counting a later comparison, six of the seven contacts that were calculated under 0.35 eV measure 0.49 to 0.60. The ordered alloys, InAs, GaSb, AlSb, AlP, BP, BAs, BeTe, CdSe, the polar faces of CdS, compound contacts on any of these but Si and Ge, hole barriers, interface energies and the effect of changing the face are unchecked.", "properties": {"electron barrier": {"bar": "missed, with an error in a change of 0.42 eV, against a bar of 0.40 and 1.50 for predicting no change, once two partly finished cases are counted", "least_change_taken_as_resolved": "0.45 eV"}}, "failed": {"a barrier's change between two contacts on one III–V crystal": "an error in a change of 0.22 eV, against a bar of 0.40 and 0.17 for predicting no change", "a barrier's change between two nitrides or other such compounds on Si or Ge": "an error in a change of 0.36 eV, against a bar of 0.40 and 0.26 for predicting no change"}}, "known_limit": "Where our DFT code holds a lanthanide's 4f shell in the core, it uses pslibrary's PAW files with an added f projector. That projector was set by agreement with VASP, so a repeat in VASP isn't wholly independent.", "notes": ["the 4f electrons of Dy are held in the core, as for a trivalent atom", "every interface is clean and at 0 K; the search lets the outer 3 to 4 Å of each crystal mix, which for a reactive metal can take up most or all of the contact, as that may be only 11 Å thick", "the search is short and can miss the lowest arrangement, and the barriers have no image lowering or band bending", "the k-mesh is shifted to leave out the zone's centre, so states at a band's very edge aren't sampled; a negative barrier means that the Fermi level lies in the band, and its size is rough", "VASP supplied the band edges' small steps from the k-mesh to the true extrema, and the spin–orbit shift", "the learned potential was given Y in place of Dy"], "caution": "Some of these results are doubtful; see the notes after them.", "electron_barrier_eV": 0.16, "hole_barrier_eV": 2.01, "hse06_band_gap_eV": 2.16, "interface_energy_J_per_m2": -4.09, "interface_energy_with_no_reservoir_J_per_m2": -3.63, "values_are": "means over the cells", "cells_without_a_result": 0, "barrier_standard_error_eV": 0.17, "barrier_standard_error_is": "from these cells' scatter", "chemical_potentials_against_the_elements_eV": {"Cd": -0.81, "S": -0.81, "Dy": 0.0}, "cells": [{"contact_face": "(0001)", "contact_strains_percent": [-0.5, -6.7], "area_angstrom2": 84.8, "formula": "Cd43Dy49S48", "electron_barrier_eV": -0.01, "hole_barrier_eV": 2.17, "interface_energy_J_per_m2": -4.13, "rough_electron_barriers_at_the_semiconductors_upper_and_lower_faces_from_the_field_in_its_middle_eV": [-0.09, 0.07], "depth_of_the_deepest_atom_whose_bonding_differs_from_the_bulks_angstrom": 3.5, "k_mesh": [4, 2, 1], "largest_force_eV_per_angstrom": 0.07, "relaxation_settled": true, "thickest_mixed_layer_angstrom": 5.3, "contact_atoms": 49, "contact_atoms_over_3.6_angstrom_from_the_semiconductors": 16, "structure_from_the_learned_potential": {"lattice_angstrom": [[0.0, 6.778, 0.0], [-12.511, 0.0, 0.0], [3.275, 0.007, 43.548]], "species": ["Dy", "Dy", "Dy", "Dy", "Dy", "Dy", "Dy", "Dy", "S", "S", "S", "Cd", "Cd", "Dy", "Dy", "Dy", "Dy", "Cd", "Dy", "S", "S", "S", "S", "S", "Dy", "Dy", "Dy", "Dy", "Cd", "Cd", "S", "S", "Cd", "Cd", "Cd", "Cd", "Cd", "Cd", "S", "S", "S", "Cd", "S", "Cd", "S", "Cd", "S", "Cd", "S", "Cd", "S", "Cd", "S", "Cd", "S", "Cd", "S", "Cd", "S", "Cd", "S", "Cd", "S", "Cd", "S", "Cd", "S", "Cd", "S", "Cd", "S", "Cd", "S", "Cd", "S", "Cd", "S", "Cd", "S", "Cd", "S", "Cd", "S", "Cd", "S", "Cd", "S", "Cd", "S", "S", "Cd", "S", "S", "Cd", "Cd", "Dy", "Cd", "Cd", "Dy", "Cd", "Cd", "Cd", "S", "Dy", "Dy", "Dy", "Dy", "S", "Dy", "Dy", "S", "S", "S", "S", "S", "S", "Dy", "Dy", "Dy", "Dy", "Dy", "Dy", "Dy", "Dy", "Dy", "Dy", "Dy", "Dy", "Dy", "Dy", "Dy", "Dy", "Dy", "Dy", "Dy", "Dy", "Dy", "Dy", "Dy", "Dy"], "cartesian_positions_angstrom": [[-5.722, 1.564, -18.932], [-8.956, 3.347, -19.015], [-2.365, 2.685, -18.496], [-3.316, 6.018, -18.396], [-12.251, 5.19, -18.537], [-11.841, 1.79, -18.082], [-6.352, 4.672, -17.697], [-8.871, 0.109, -17.652], [-7.356, 2.241, -16.887], [-3.814, 1.39, -16.747], [-1.778, 4.667, -16.637], [-10.142, 4.31, -16.449], [-11.126, 0.304, -15.424], [-5.802, 0.333, -15.417], [-3.903, 3.677, -15.198], [-1.894, 0.177, -15.147], [-0.062, 3.464, -14.889], [-8.412, 5.723, -14.635], [-8.589, 2.459, -14.439], [-4.082, 5.917, -13.629], [-5.843, 2.459, -13.662], [-2.115, 2.348, -13.477], [-0.113, 5.8, -13.387], [-10.891, 2.45, -13.067], [-6.326, 4.882, -12.405], [-10.33, 4.992, -12.215], [-4.136, 1.259, -11.821], [-0.252, 1.152, -11.637], [-8.114, 2.492, -10.906], [-2.303, 5.318, -10.957], [-6.154, 0.041, -10.536], [-10.646, 0.108, -10.384], [-5.148, 3.508, -9.872], [-11.835, 3.526, -9.779], [-2.216, 2.687, -9.674], [-2.086, 0.123, -8.244], [-6.21, -0.1, -7.88], [-10.482, -0.126, -7.796], [-10.434, 4.104, -7.712], [-6.232, 4.135, -7.67], [-2.077, 4.32, -7.68], [-8.342, 3.251, -6.564], [-8.332, 0.719, -6.717], [-4.122, 3.299, -6.521], [-4.131, 0.767, -6.709], [-12.534, 3.294, -6.514], [-12.576, 0.764, -6.685], [-4.17, 0.003, -4.214], [-4.17, 4.226, -4.214], [-12.511, 0.003, -4.214], [-12.511, 4.226, -4.214], [-8.341, 0.003, -4.214], [-8.341, 4.226, -4.214], [-6.256, 3.392, -3.01], [-6.256, 0.837, -3.01], [-2.085, 3.392, -3.01], [-2.085, 0.837, -3.01], [-10.426, 3.392, -3.01], [-10.426, 0.837, -3.01], [-2.085, 0.003, -0.602], [-2.085, 4.226, -0.602], [-10.426, 0.003, -0.602], [-10.426, 4.226, -0.602], [-6.256, 0.003, -0.602], [-6.256, 4.226, -0.602], [-4.17, 3.392, 0.602], [-4.17, 0.837, 0.602], [-12.511, 3.392, 0.602], [-12.511, 0.837, 0.602], [-8.341, 3.392, 0.602], [-8.341, 0.837, 0.602], [-12.511, 0.003, 3.01], [-12.511, 4.226, 3.01], [-8.341, 0.003, 3.01], [-8.341, 4.226, 3.01], [-4.17, 0.003, 3.01], [-4.17, 4.226, 3.01], [-2.085, 3.392, 4.214], [-2.085, 0.837, 4.214], [-10.426, 3.392, 4.214], [-10.426, 0.837, 4.214], [-6.256, 3.392, 4.214], [-6.256, 0.837, 4.214], [-10.404, -0.209, 6.454], [-10.672, 4.093, 6.662], [-6.16, -0.06, 6.527], [-6.264, 4.195, 6.62], [-2.062, -0.068, 6.596], [-2.167, 4.188, 6.733], [-8.311, 0.862, 7.611], [-8.449, 3.577, 7.744], [-4.174, 0.883, 7.882], [-12.345, 0.799, 7.886], [-4.347, 3.703, 8.322], [-0.238, 3.566, 8.458], [-10.138, 1.332, 9.414], [-2.451, 5.104, 10.021], [-2.429, 1.823, 10.094], [-5.469, 0.34, 10.168], [-7.015, 4.203, 10.068], [-0.012, 6.406, 10.348], [-10.234, 4.38, 10.246], [-8.288, 0.182, 11.142], [-4.523, 3.738, 11.706], [-0.231, 3.349, 11.942], [-8.272, 2.555, 12.314], [-10.677, 6.616, 12.813], [-4.608, 6.386, 12.836], [-2.0, 0.224, 12.75], [-7.162, 5.81, 13.328], [-2.751, 2.934, 13.499], [-6.099, 3.284, 13.812], [-12.341, 1.585, 14.107], [-0.199, 5.146, 13.984], [-9.43, 4.353, 13.866], [-8.713, 0.939, 14.564], [-4.375, 4.893, 15.377], [-4.476, 1.452, 15.121], [-1.279, 3.259, 15.748], [-10.669, 1.62, 16.317], [-10.697, 5.04, 16.151], [-1.183, -0.146, 16.084], [-7.74, 3.305, 15.911], [-7.247, -0.103, 16.735], [-2.555, 5.023, 19.174], [-2.695, 1.641, 18.382], [-12.086, 3.258, 19.122], [-8.927, 5.066, 19.101], [-11.881, -0.103, 18.936], [-8.711, 1.713, 19.409], [-5.65, 3.426, 18.405], [-5.556, 0.019, 19.565], [-4.008, 5.922, 22.641], [-4.055, 2.558, 21.508], [-0.995, 4.163, 22.46], [-10.462, 6.627, 22.293], [-1.084, 0.822, 21.562], [-10.054, 3.221, 22.183], [-7.024, 4.335, 21.616], [-7.115, 0.883, 22.62]]}, "structure_relaxed_in_r2scan": {"lattice_angstrom": [[0.0, 6.778, 0.0], [-12.511, 0.0, 0.0], [3.32, -0.029, 43.389]], "species": ["Dy", "Dy", "Dy", "Dy", "Dy", "Dy", "Dy", "Dy", "S", "S", "S", "Cd", "Cd", "Dy", "Dy", "Dy", "Dy", "Cd", "Dy", "S", "S", "S", "S", "S", "Dy", "Dy", "Dy", "Dy", "Cd", "Cd", "S", "S", "Cd", "Cd", "Cd", "Cd", "Cd", "Cd", "S", "S", "S", "Cd", "S", "Cd", "S", "Cd", "S", "Cd", "S", "Cd", "S", "Cd", "S", "Cd", "S", "Cd", "S", "Cd", "S", "Cd", "S", "Cd", "S", "Cd", "S", "Cd", "S", "Cd", "S", "Cd", "S", "Cd", "S", "Cd", "S", "Cd", "S", "Cd", "S", "Cd", "S", "Cd", "S", "Cd", "S", "Cd", "S", "Cd", "S", "S", "Cd", "S", "S", "Cd", "Cd", "Dy", "Cd", "Cd", "Dy", "Cd", "Cd", "Cd", "S", "Dy", "Dy", "Dy", "Dy", "S", "Dy", "Dy", "S", "S", "S", "S", "S", "S", "Dy", "Dy", "Dy", "Dy", "Dy", "Dy", "Dy", "Dy", "Dy", "Dy", "Dy", "Dy", "Dy", "Dy", "Dy", "Dy", "Dy", "Dy", "Dy", "Dy", "Dy", "Dy", "Dy", "Dy"], "cartesian_positions_angstrom": [[-5.712, 1.604, -18.93], [-8.987, 3.349, -19.058], [-2.344, 2.656, -18.477], [-3.427, 5.958, -18.321], [-12.252, 5.19, -18.549], [-11.854, 1.816, -18.073], [-6.48, 4.687, -17.613], [-8.946, 0.126, -17.703], [-7.419, 2.216, -16.913], [-3.814, 1.356, -16.738], [-1.783, 4.644, -16.633], [-10.094, 4.28, -16.455], [-11.168, 0.211, -15.495], [-5.858, 0.335, -15.452], [-3.93, 3.654, -15.258], [-1.93, 0.139, -15.155], [-0.045, 3.434, -14.904], [-8.456, 5.714, -14.648], [-8.642, 2.397, -14.431], [-4.085, 5.93, -13.677], [-5.88, 2.453, -13.702], [-2.124, 2.364, -13.517], [-0.11, 5.789, -13.446], [-10.93, 2.396, -13.018], [-6.342, 4.909, -12.531], [-10.358, 4.939, -12.285], [-4.15, 1.303, -11.919], [-0.342, 1.104, -11.608], [-7.897, 2.568, -10.982], [-2.453, 5.381, -11.008], [-6.066, -0.031, -10.556], [-10.886, -0.137, -10.329], [-5.221, 3.599, -9.97], [-11.941, 3.565, -9.756], [-2.28, 2.767, -9.712], [-2.026, 0.258, -8.259], [-6.16, -0.102, -7.886], [-10.462, -0.15, -7.767], [-10.394, 4.079, -7.74], [-6.173, 4.139, -7.668], [-2.009, 4.398, -7.704], [-8.298, 3.253, -6.579], [-8.297, 0.714, -6.721], [-4.039, 3.341, -6.555], [-4.109, 0.801, -6.684], [-12.505, 3.319, -6.531], [-12.516, 0.791, -6.632], [-4.17, 0.003, -4.214], [-4.17, 4.226, -4.214], [-12.511, 0.003, -4.214], [-12.511, 4.226, -4.214], [-8.341, 0.003, -4.214], [-8.341, 4.226, -4.214], [-6.256, 3.392, -3.01], [-6.256, 0.837, -3.01], [-2.085, 3.392, -3.01], [-2.085, 0.837, -3.01], [-10.426, 3.392, -3.01], [-10.426, 0.837, -3.01], [-2.085, 0.003, -0.602], [-2.085, 4.226, -0.602], [-10.426, 0.003, -0.602], [-10.426, 4.226, -0.602], [-6.256, 0.003, -0.602], [-6.256, 4.226, -0.602], [-4.17, 3.392, 0.602], [-4.17, 0.837, 0.602], [-12.511, 3.392, 0.602], [-12.511, 0.837, 0.602], [-8.341, 3.392, 0.602], [-8.341, 0.837, 0.602], [-12.511, 0.003, 3.01], [-12.511, 4.226, 3.01], [-8.341, 0.003, 3.01], [-8.341, 4.226, 3.01], [-4.17, 0.003, 3.01], [-4.17, 4.226, 3.01], [-2.085, 3.392, 4.214], [-2.085, 0.837, 4.214], [-10.426, 3.392, 4.214], [-10.426, 0.837, 4.214], [-6.256, 3.392, 4.214], [-6.256, 0.837, 4.214], [-10.421, -0.231, 6.454], [-10.635, 4.068, 6.637], [-6.193, -0.051, 6.549], [-6.29, 4.211, 6.608], [-2.07, -0.074, 6.607], [-2.161, 4.187, 6.753], [-8.357, 0.86, 7.593], [-8.446, 3.625, 7.877], [-4.199, 0.89, 7.887], [-12.354, 0.759, 7.901], [-4.374, 3.75, 8.37], [-0.145, 3.527, 8.437], [-10.139, 1.353, 9.409], [-2.285, 4.958, 10.02], [-2.451, 1.772, 10.126], [-5.456, 0.47, 10.19], [-6.829, 4.198, 10.085], [-0.025, 6.588, 10.429], [-10.34, 4.373, 10.355], [-8.317, 0.376, 11.192], [-4.44, 3.805, 11.729], [-0.303, 3.306, 11.946], [-8.262, 2.753, 12.323], [-10.639, 6.596, 12.904], [-4.545, 6.394, 12.83], [-1.966, 0.172, 12.762], [-7.09, 5.946, 13.267], [-2.696, 2.809, 13.436], [-6.047, 3.405, 13.827], [-12.304, 1.582, 14.127], [-0.207, 5.107, 13.984], [-9.237, 4.57, 14.089], [-8.651, 1.091, 14.509], [-4.485, 5.003, 15.554], [-4.492, 1.52, 15.067], [-1.356, 3.209, 15.776], [-10.66, 1.513, 16.339], [-10.821, 4.861, 16.243], [-1.156, -0.181, 16.117], [-7.684, 3.342, 16.008], [-7.38, -0.096, 16.691], [-2.553, 4.954, 19.12], [-2.749, 1.588, 18.336], [-12.08, 3.161, 19.035], [-9.004, 5.14, 19.173], [-11.871, -0.201, 18.956], [-8.69, 1.78, 19.34], [-5.627, 3.359, 18.41], [-5.602, -0.036, 19.488], [-3.998, 5.896, 22.513], [-4.066, 2.51, 21.41], [-0.966, 4.114, 22.291], [-10.542, 6.626, 22.197], [-1.13, 0.808, 21.432], [-10.045, 3.186, 22.06], [-7.003, 4.283, 21.521], [-7.17, 0.786, 22.496]]}}, {"contact_face": "(10-11)", "contact_strains_percent": [-2.3, -6.9], "area_angstrom2": 84.8, "formula": "Cd38Dy41S45", "electron_barrier_eV": 0.32, "hole_barrier_eV": 1.84, "interface_energy_J_per_m2": -4.05, "rough_electron_barriers_at_the_semiconductors_upper_and_lower_faces_from_the_field_in_its_middle_eV": [0.27, 0.38], "depth_of_the_deepest_atom_whose_bonding_differs_from_the_bulks_angstrom": 4.6, "k_mesh": [4, 4, 1], "largest_force_eV_per_angstrom": 0.073, "relaxation_settled": true, "thickest_mixed_layer_angstrom": 4.7, "contact_atoms": 41, "contact_atoms_over_3.6_angstrom_from_the_semiconductors": 8, "structure_from_the_learned_potential": {"lattice_angstrom": [[4.17, 6.778, 0.0], [-8.341, 6.778, 0.0], [1.022, 0.892, 37.85]], "species": ["Dy", "Dy", "Dy", "Dy", "S", "S", "S", "S", "Dy", "Dy", "Dy", "Dy", "Dy", "Dy", "S", "S", "S", "Cd", "Cd", "Cd", "Cd", "Dy", "Dy", "Dy", "Cd", "Cd", "Cd", "S", "S", "S", "Cd", "S", "Cd", "S", "Cd", "S", "Cd", "S", "Cd", "S", "Cd", "S", "Cd", "S", "Cd", "S", "Cd", "S", "Cd", "S", "Cd", "S", "Cd", "S", "Cd", "S", "Cd", "S", "Cd", "S", "Cd", "S", "Cd", "S", "Cd", "S", "Cd", "S", "Cd", "S", "Cd", "S", "Cd", "S", "Cd", "S", "Cd", "S", "S", "S", "S", "Cd", "Cd", "Cd", "Cd", "Dy", "Cd", "Cd", "Cd", "Dy", "S", "S", "Dy", "Dy", "Dy", "Dy", "Dy", "Dy", "S", "S", "S", "S", "S", "S", "Dy", "Dy", "Dy", "Dy", "Dy", "Dy", "Dy", "Dy", "Dy", "Dy", "Dy", "Dy", "Dy", "Dy", "Dy", "Dy", "Dy", "Dy", "Dy", "Dy"], "cartesian_positions_angstrom": [[-3.616, 3.73, -16.546], [-5.791, 10.511, -15.948], [-4.656, 7.184, -15.929], [1.69, 7.36, -16.004], [-4.572, 13.048, -14.655], [-4.893, 4.898, -14.523], [-2.173, 2.86, -14.337], [-0.335, 6.587, -14.431], [-2.486, 5.386, -13.23], [-0.7, 9.123, -13.333], [-4.37, 9.157, -12.996], [0.314, 2.15, -13.453], [-6.775, 5.659, -12.852], [1.731, 5.504, -12.912], [-4.604, 11.343, -11.241], [-4.371, 4.355, -11.326], [-0.316, 4.267, -11.548], [-2.533, 7.644, -11.025], [-5.342, 7.29, -10.654], [-0.429, 0.643, -10.645], [0.224, 7.319, -10.567], [-2.391, 10.426, -9.933], [1.702, 3.118, -10.082], [-2.286, 3.122, -10.14], [-2.06, 7.095, -8.241], [2.1, 7.005, -8.144], [-6.293, 6.895, -8.023], [-2.089, 4.3, -7.846], [2.072, 4.298, -7.787], [-2.104, 11.063, -7.474], [-4.089, 3.282, -6.536], [0.017, 7.541, -6.674], [-4.27, 10.018, -6.512], [-4.147, 7.522, -6.671], [-0.029, 3.364, -6.571], [-0.015, 0.824, -6.638], [0.0, 6.781, -4.214], [0.0, 4.226, -4.214], [-4.17, 6.781, -4.214], [-4.17, 4.226, -4.214], [0.0, 0.003, -4.214], [-4.17, 11.004, -4.214], [-2.085, 3.392, -3.01], [2.085, 7.615, -3.01], [-2.085, 10.169, -3.01], [-2.085, 7.615, -3.01], [2.085, 3.392, -3.01], [-6.256, 7.615, -3.01], [2.085, 6.781, -0.602], [2.085, 4.226, -0.602], [-2.085, 6.781, -0.602], [-2.085, 4.226, -0.602], [-6.256, 6.781, -0.602], [-2.085, 11.004, -0.602], [0.0, 3.392, 0.602], [0.0, 0.837, 0.602], [-4.17, 3.392, 0.602], [0.0, 7.615, 0.602], [-4.17, 10.169, 0.602], [-4.17, 7.615, 0.602], [0.0, 0.003, 3.01], [-4.17, 11.004, 3.01], [0.0, 6.781, 3.01], [0.0, 4.226, 3.01], [-4.17, 6.781, 3.01], [-4.17, 4.226, 3.01], [2.085, 3.392, 4.214], [-6.256, 7.615, 4.214], [-2.085, 3.392, 4.214], [2.085, 7.615, 4.214], [-2.085, 10.169, 4.214], [-2.085, 7.615, 4.214], [-6.25, 6.62, 6.49], [-1.997, 10.906, 6.7], [1.977, 6.654, 6.54], [2.146, 4.146, 6.759], [-2.074, 6.733, 6.563], [-2.034, 4.204, 6.636], [-0.022, 1.021, 7.373], [-4.224, 7.628, 7.668], [-0.042, 7.504, 7.853], [-4.018, 3.471, 8.015], [-0.077, 3.578, 8.223], [-3.975, 10.28, 8.256], [2.169, 4.951, 9.661], [-7.853, 7.096, 9.765], [-0.517, 6.06, 10.116], [-2.463, 2.505, 10.355], [-1.307, 9.119, 10.177], [-4.013, 7.314, 10.221], [-5.928, 5.435, 10.818], [-6.117, 8.88, 10.94], [-3.922, 10.656, 11.71], [0.095, 3.527, 11.934], [2.246, 6.82, 12.263], [-4.016, 4.351, 12.465], [-1.355, 7.451, 12.77], [-6.545, 7.038, 13.024], [-3.931, 7.222, 13.084], [2.339, 4.286, 13.663], [-2.028, 10.098, 13.781], [-1.613, 4.828, 13.727], [-0.271, 1.565, 13.93], [0.785, 7.484, 14.439], [-4.225, 9.406, 15.214], [3.257, 6.13, 15.559], [-2.063, 2.794, 15.522], [-3.214, 6.167, 15.608], [-6.182, 5.116, 16.033], [1.2, 1.77, 16.284], [0.16, 5.226, 15.832], [-1.028, 8.635, 16.138], [-4.826, 7.262, 18.634], [2.374, 4.116, 18.452], [1.404, 7.421, 18.572], [-3.947, 3.972, 18.344], [-7.982, 6.5, 18.865], [-0.679, 3.2, 18.726], [-1.623, 6.471, 18.71], [-2.905, 9.906, 18.798], [-6.685, 8.69, 21.027], [0.531, 5.324, 21.595], [-0.592, 8.651, 21.215], [-5.83, 5.182, 21.535]]}, "structure_relaxed_in_r2scan": {"lattice_angstrom": [[4.17, 6.778, 0.0], [-8.341, 6.778, 0.0], [0.988, 0.819, 37.747]], "species": ["Dy", "Dy", "Dy", "Dy", "S", "S", "S", "S", "Dy", "Dy", "Dy", "Dy", "Dy", "Dy", "S", "S", "S", "Cd", "Cd", "Cd", "Cd", "Dy", "Dy", "Dy", "Cd", "Cd", "Cd", "S", "S", "S", "Cd", "S", "Cd", "S", "Cd", "S", "Cd", "S", "Cd", "S", "Cd", "S", "Cd", "S", "Cd", "S", "Cd", "S", "Cd", "S", "Cd", "S", "Cd", "S", "Cd", "S", "Cd", "S", "Cd", "S", "Cd", "S", "Cd", "S", "Cd", "S", "Cd", "S", "Cd", "S", "Cd", "S", "Cd", "S", "Cd", "S", "Cd", "S", "S", "S", "S", "Cd", "Cd", "Cd", "Cd", "Dy", "Cd", "Cd", "Cd", "Dy", "S", "S", "Dy", "Dy", "Dy", "Dy", "Dy", "Dy", "S", "S", "S", "S", "S", "S", "Dy", "Dy", "Dy", "Dy", "Dy", "Dy", "Dy", "Dy", "Dy", "Dy", "Dy", "Dy", "Dy", "Dy", "Dy", "Dy", "Dy", "Dy", "Dy", "Dy"], "cartesian_positions_angstrom": [[-3.68, 3.743, -16.561], [-5.774, 10.573, -15.844], [-4.711, 7.109, -16.033], [1.558, 7.482, -16.026], [-4.747, 13.195, -14.693], [-4.956, 4.902, -14.47], [-2.218, 3.009, -14.337], [-0.429, 6.586, -14.424], [-2.568, 5.456, -13.156], [-0.695, 9.129, -13.35], [-4.445, 9.109, -13.055], [0.186, 2.19, -13.417], [-6.99, 5.715, -13.05], [1.649, 5.6, -12.891], [-4.665, 11.38, -11.323], [-4.107, 3.98, -11.292], [-0.316, 4.263, -11.493], [-2.718, 7.815, -10.9], [-5.493, 7.168, -10.82], [-0.165, 0.502, -10.475], [0.051, 7.23, -10.532], [-2.301, 10.777, -10.103], [1.762, 3.139, -10.08], [-2.103, 2.876, -10.061], [-1.998, 7.052, -8.211], [2.121, 6.952, -8.153], [-6.265, 6.954, -8.056], [-2.058, 4.252, -7.856], [2.102, 4.269, -7.768], [-2.079, 11.074, -7.559], [-4.084, 3.304, -6.558], [0.052, 7.555, -6.642], [-4.193, 10.027, -6.54], [-4.11, 7.522, -6.682], [-0.015, 3.346, -6.57], [0.012, 0.815, -6.606], [0.0, 6.781, -4.214], [0.0, 4.226, -4.214], [-4.17, 6.781, -4.214], [-4.17, 4.226, -4.214], [0.0, 0.003, -4.214], [-4.17, 11.004, -4.214], [-2.085, 3.392, -3.01], [2.085, 7.615, -3.01], [-2.085, 10.169, -3.01], [-2.085, 7.615, -3.01], [2.085, 3.392, -3.01], [-6.256, 7.615, -3.01], [2.085, 6.781, -0.602], [2.085, 4.226, -0.602], [-2.085, 6.781, -0.602], [-2.085, 4.226, -0.602], [-6.256, 6.781, -0.602], [-2.085, 11.004, -0.602], [0.0, 3.392, 0.602], [0.0, 0.837, 0.602], [-4.17, 3.392, 0.602], [0.0, 7.615, 0.602], [-4.17, 10.169, 0.602], [-4.17, 7.615, 0.602], [0.0, 0.003, 3.01], [-4.17, 11.004, 3.01], [0.0, 6.781, 3.01], [0.0, 4.226, 3.01], [-4.17, 6.781, 3.01], [-4.17, 4.226, 3.01], [2.085, 3.392, 4.214], [-6.256, 7.615, 4.214], [-2.085, 3.392, 4.214], [2.085, 7.615, 4.214], [-2.085, 10.169, 4.214], [-2.085, 7.615, 4.214], [-6.262, 6.635, 6.51], [-1.992, 10.905, 6.683], [1.989, 6.612, 6.532], [2.15, 4.111, 6.788], [-2.078, 6.713, 6.564], [-2.013, 4.181, 6.625], [-0.037, 0.986, 7.421], [-4.211, 7.586, 7.69], [-0.036, 7.448, 7.852], [-4.01, 3.424, 7.973], [-0.091, 3.588, 8.3], [-3.89, 10.25, 8.353], [2.234, 5.034, 9.633], [-7.799, 7.128, 9.811], [-0.474, 6.098, 10.147], [-2.375, 2.54, 10.33], [-1.241, 9.083, 10.193], [-4.009, 7.339, 10.25], [-5.889, 5.422, 10.844], [-6.078, 8.897, 10.987], [-3.878, 10.675, 11.716], [0.152, 3.58, 12.005], [2.263, 6.874, 12.292], [-4.016, 4.344, 12.499], [-1.333, 7.448, 12.821], [-6.522, 6.99, 13.031], [-3.916, 7.234, 13.064], [2.324, 4.36, 13.651], [-1.988, 10.066, 13.758], [-1.6, 4.86, 13.721], [-0.232, 1.563, 13.912], [0.827, 7.494, 14.472], [-4.19, 9.46, 15.201], [3.292, 6.142, 15.572], [-2.062, 2.833, 15.463], [-3.223, 6.189, 15.576], [-6.164, 5.125, 16.026], [1.213, 1.836, 16.248], [0.185, 5.236, 15.804], [-1.029, 8.68, 16.155], [-4.894, 7.268, 18.496], [2.299, 4.191, 18.481], [1.339, 7.456, 18.466], [-4.058, 4.006, 18.345], [-8.04, 6.568, 18.828], [-0.781, 3.209, 18.632], [-1.669, 6.467, 18.689], [-3.035, 9.907, 18.696], [-6.766, 8.734, 20.962], [0.45, 5.281, 21.483], [-0.685, 8.66, 21.126], [-5.871, 5.151, 21.324]]}}], "notes_on_the_results": {"notes": ["in cells 1 and 2 the two interfaces together are rich in the semiconductor's anions, as the search could choose among a face's endings and add atoms; a real contact with fewer to draw on could have another barrier", "at electron barriers under 0.18 eV the Fermi level is inside r²SCAN's own conduction band, whose electrons may hold the barrier up", "in all of its cells the two crystals have mixed, so the interface isn't abrupt: the barrier there is that of the mixed layer found, and not of the contact's own crystal and face, and the interface energy includes the heat of that reaction, as far as this thin cell and short search let it go", "the search could add or remove atoms at the chemical potentials given, as if from a reservoir, and the interface energy includes what that gained; had the two crystals been their only source, with pure elements left over, the same cells would give −3.63 J/m², or less if those elements reacted in turn", "in cell 1 the thin contact has sheared, changed its structure or lost its order, as most atoms in its middle have left its crystal's sites, and the interface energy includes what that gained", "the calculated gap is 0.2 to 0.4 eV narrower than the measured one"]}, "run_times": ["structure search with the learned potential PET-MAD, 3 runs (124 to 140 atoms): 707 to 911 s each on 16 vCPUs (AMD EPYC).", "r²SCAN relaxation in our DFT code, 2 runs (124 to 140 atoms): 233 to 289 s each on 16 vCPUs (AMD EPYC).", "r²SCAN single point in our DFT code (140 atoms): 732 s on 16 vCPUs (AMD EPYC).", "r²SCAN single point in our DFT code (124 atoms): 389 s on 16 vCPUs (AMD EPYC)."]}